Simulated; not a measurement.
{"formula": "TlBa2F8", "space_group": "Imm2", "property": "band gap", "method": {"name": "HSE06, without phonons or spin–orbit coupling", "program": "dft", "known_error": "In our tests HSE06 and r²SCAN disagreed on which magnets are half-metals, as on Co₂MnSi and Co₂FeSi, and we have no test of one spin's gap against measurement."}, "notes": ["HSE06 exaggerates a metal's splitting of the spins, and can make a half-metal of one that really has no such gap, or no moments.", "The calculation keeps the crystal's symmetry, so it could miss a gap that needs orbitals or charges to order, or atoms to pair.", "The remaining notes are on the crystal's structure and ground state.", "Without a U, r²SCAN can turn an insulating oxide or halide with moments into a metal.", "r²SCAN can give a metal moments that are too large, or that the real one lacks, and can choose the wrong order."], "caution": "The crystal's structure or ground state is in some doubt; see the notes after the results.", "structure": {"cell": {"a": 5.689, "b": 12.667, "c": 4.626}, "sites": [["Tl", "2a", 0, 0, 0], ["Ba", "4d", 0, 0.3263, 0.0977], ["F", "4c", 0.2383, 0, 0.6194], ["F", "4d", 0, 0.2055, 0.6047], ["F", "8e", 0.2431, 0.1262, 0.1007]], "relaxed_in": "r²SCAN", "starting_structure": "a calculated one from the Alexandria database"}, "values": {"band_gap_eV": 0.0, "gap_of_one_spin_eV": 5.79, "sizes_of_the_largest_moments_within_atomic_spheres_μB": {"F": 0.37}}, "ground_state": {"method": "r²SCAN", "program": "dft", "energy_above_hull_meV_per_atom": 71, "band_gap_eV": 0.0, "band_gap_with_spin_orbit_eV": 0.0, "magnetic_order": "ferromagnetic", "kind_of_order_is_decided_in_this_method": false}, "notes_on_the_results": {"notes": ["It is a half-metal in HSE06: the majority spin has a gap of 5.79 eV, with the Fermi level about 1.0 eV above the gap's lower edge.", "In r²SCAN it is a half-metal too.", "The remaining notes are on the crystal's structure and ground state.", "The magnetic order is undecided, since the lowest states are too close to rank with confidence.", "The ground state's Fermi level lies about 0.3 eV below a gap of about 3.8 eV, with 1 hole between them for every 11 atoms."]}, "run_times": {"this_property": ["HSE06 single point with band energies (11 atoms, 135 k-points, bands at 11 k-points, spin-polarised): 2.0 min on 16 vCPUs (Intel Xeon)."]}}